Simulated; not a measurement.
{"formula": "BaMg2Sb2", "space_group": "P-3m1", "property": "electronic permittivity and Born charges", "method": {"name": "HSE06 perturbation theory, with the ions held, on the structure from r²SCAN+rVV10", "program": "dft", "known_error": "In our tests of HSE06 on 19 crystals without moments, the electronic permittivity was typically 2% from the measured one, and at worst 35% too low."}, "notes": ["The indices and the reflectance, at normal incidence, hold well below the gap and above the vibrations, and the polarisability is by Clausius and Mossotti's relation. A single permittivity is a mean over directions, and the single index and the reflectance follow from the mean electronic permittivity. The principal indices are listed lowest first, and the birefringence is their spread.", "Tensors have x along a and y in the plane of a and b, and a Born tensor is that of the atom at its site's listed position, with a row for each direction of the field.", "The structure's stability wasn't tested in HSE06.", "The values leave out spin–orbit coupling.", "The remaining notes are on the crystal's structure and ground state.", "Without spin–orbit coupling, a narrow gap in r²SCAN+rVV10 of a compound of Sb, Te, Hg or Tl can be too wide as well as too narrow.", "With spin–orbit coupling a gap in r²SCAN+rVV10 is usually too narrow, so it needn't be nearer the real one than the gap without."], "caution": "Some of these results are doubtful; see the notes after them.", "structure": {"cell": {"a": 4.773, "c": 8.144}, "sites": [["Ba", "1a", 0, 0, 0], ["Mg", "2d", "1/3", "2/3", 0.3764], ["Sb", "2d", "1/3", "2/3", 0.7315]], "relaxed_in": "r²SCAN+rVV10", "starting_structure": "a measured one from the Crystallography Open Database"}, "values": {"electronic_permittivity": 8.77, "refractive_index": 2.96, "principal_refractive_indices": [2.959, 2.959, 2.968], "birefringence": 0.009, "reflectance_below_the_gap": 0.245, "electronic_polarisability_Å3_per_formula_unit": 27.7, "electronic_permittivity_tensor": [[8.75, 0, 0], [0, 8.75, 0], [0, 0, 8.81]], "born_charges_e": [{"site": "Ba", "mean": 2.64, "tensor": [[2.34, 0, 0], [0, 2.34, 0], [0, 0, 3.25]]}, {"site": "Mg", "mean": 1.76, "tensor": [[1.84, 0, 0], [0, 1.84, 0], [0, 0, 1.61]]}, {"site": "Sb", "mean": -3.08, "tensor": [[-3.01, 0, 0], [0, -3.01, 0], [0, 0, -3.23]]}]}, "ground_state": {"method": "r²SCAN+rVV10", "program": "dft", "energy_above_hull_meV_per_atom": 0, "magnetic_order": "none"}, "notes_on_the_results": {"notes": ["Where the gap without exact exchange is narrow or closed, as it is here, HSE06's electronic permittivity can be far off.", "The remaining notes are on the crystal's structure and ground state.", "Learned potentials relaxed some other structures of this formula and put them higher, and DFT didn't calculate them, so one may still be lower."]}, "run_times": {"this_property": ["HSE06 single point (5 atoms, 36 k-points): 11 s on 16 vCPUs (AMD EPYC).", "HSE06 DFPT permittivity and Born charges with their ground state, 2 runs (5 atoms): 89 s (36 k-points) and 9.0 min (144 k-points, 600-point k-mesh for the field's response in a reduced basis, 18-point k-mesh for the exact exchange in that response) on 16 vCPUs (AMD EPYC).", "Together these used 2.8 vCPU-hours."]}}